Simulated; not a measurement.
{"series": "The Σ43 (335)[1-10] symmetric tilt boundary in bcc crystals", "what_changes": "the crystal", "about": "These values are gathered from the members' own records, and the series may have further members that aren't given here. A pair of members is compared in the methods that have both. The methods disagree on it if two put it in opposite orders, each by more than any stated margin, and it's otherwise too close to tell if one is within that margin. Signs are counted likewise. A percentage is null where the mean size is within the margin. Agreement between methods doesn't show that they're right.", "quantities": [{"quantity": "the boundary's energy, in J/m²", "methods_and_checks": ["DFT at 0 K in the DFT code, on the lowest form that a search with potentials found, but for any that was set aside. r²SCAN relaxed it, and PBEsol and RPBE are single points, scaled to their own bulk volumes. The parted faces keep the boundary's repeat, with no larger reconstruction, and may keep part of the boundary. This sort missed its lab check, of clean boundaries in metals. The median of three of our higher-energy boundaries stood for a polycrystal. The energies were measured hot, and ours are at 0 K. Works of separation are unchecked."], "members": [{"member": "Mo", "r²SCAN": 1.64, "PBEsol": 1.587, "RPBE": 1.46}, {"member": "Ta", "note": "Few or none of the search's random starts led straight to this form, so a lower one may well exist. A lower candidate was set aside, since its grains had distorted to their middles or its relaxation hadn't ended. The grains are distorted even in their middles (an atom's neighbours lie up to 0.24 Å from their places), so the two boundaries interact. ", "r²SCAN": 0.949, "PBEsol": 0.976, "RPBE": 0.888}, {"member": "W", "r²SCAN": 2.137, "PBEsol": 2.031, "RPBE": 1.897}], "agreement": {"margin": 0.02, "all methods": {"on_each_member's_sign": {"agree": 3, "disagree": 0}, "on_each_pair's_order": {"agree": 3, "disagree": 0}}, "PBEsol against r²SCAN": {"on_each_member's_sign": {"agree": 3, "disagree": 0}, "on_each_pair's_order": {"agree": 3, "disagree": 0}, "mean_difference": -0.044, "mean_absolute_difference_as_percent_of_the_mean_size": 3.9, "mean_absolute_difference_in_changes_between_members_as_percent_of_their_mean_size": 11.2}, "RPBE against r²SCAN": {"on_each_member's_sign": {"agree": 3, "disagree": 0}, "on_each_pair's_order": {"agree": 3, "disagree": 0}, "mean_difference": -0.16, "mean_absolute_difference_as_percent_of_the_mean_size": 10.2, "mean_absolute_difference_in_changes_between_members_as_percent_of_their_mean_size": 15.1}}}, {"quantity": "the work of separation, in J/m²", "methods_and_checks": ["DFT at 0 K in the DFT code, on the lowest form that a search with potentials found, but for any that was set aside. r²SCAN relaxed it, and PBEsol and RPBE are single points, scaled to their own bulk volumes. The parted faces keep the boundary's repeat, with no larger reconstruction, and may keep part of the boundary. This sort missed its lab check, of clean boundaries in metals. The median of three of our higher-energy boundaries stood for a polycrystal. The energies were measured hot, and ours are at 0 K. Works of separation are unchecked."], "members": [{"member": "Mo", "r²SCAN": 4.82, "PBEsol": 5.13, "RPBE": 4.17}, {"member": "Ta", "note": "Few or none of the search's random starts led straight to this form, so a lower one may well exist. A lower candidate was set aside, since its grains had distorted to their middles or its relaxation hadn't ended. The grains are distorted even in their middles (an atom's neighbours lie up to 0.24 Å from their places), so the two boundaries interact. ", "r²SCAN": 4.96, "PBEsol": 5.05, "RPBE": 4.27}, {"member": "W", "r²SCAN": 5.56, "PBEsol": 5.77, "RPBE": 4.85}], "agreement": {"margin": 0.04, "all methods": {"on_each_member's_sign": {"agree": 3, "disagree": 0}, "on_each_pair's_order": {"agree": 2, "disagree": 1}}, "PBEsol against r²SCAN": {"on_each_member's_sign": {"agree": 3, "disagree": 0}, "on_each_pair's_order": {"agree": 2, "disagree": 1}, "mean_difference": 0.203, "mean_absolute_difference_as_percent_of_the_mean_size": 4.0, "mean_absolute_difference_in_changes_between_members_as_percent_of_their_mean_size": 29.7}, "RPBE against r²SCAN": {"on_each_member's_sign": {"agree": 3, "disagree": 0}, "on_each_pair's_order": {"agree": 3, "disagree": 0}, "mean_difference": -0.683, "mean_absolute_difference_as_percent_of_the_mean_size": 13.4, "mean_absolute_difference_in_changes_between_members_as_percent_of_their_mean_size": 8.1}}}, {"quantity": "the excess volume, in Å³/Å²", "methods_and_checks": ["DFT at 0 K in the DFT code, on the lowest form that a search with potentials found, but for any that was set aside. r²SCAN relaxed it, and PBEsol and RPBE are single points, scaled to their own bulk volumes. The parted faces keep the boundary's repeat, with no larger reconstruction, and may keep part of the boundary. This sort missed its lab check, of clean boundaries in metals. The median of three of our higher-energy boundaries stood for a polycrystal. The energies were measured hot, and ours are at 0 K. Works of separation are unchecked."], "members": [{"member": "Mo", "r²SCAN": 0.12}, {"member": "Ta", "note": "Few or none of the search's random starts led straight to this form, so a lower one may well exist. A lower candidate was set aside, since its grains had distorted to their middles or its relaxation hadn't ended. The grains are distorted even in their middles (an atom's neighbours lie up to 0.24 Å from their places), so the two boundaries interact. ", "r²SCAN": 0.07}, {"member": "W", "r²SCAN": 0.19}]}]}